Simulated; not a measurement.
{"formula": "Mn3Pt4Al", "space_group": "I4/mmm", "property": "magnetic moments under pressure", "method": {"name": "r²SCAN, from cells of slightly less and more volume with the shape and atoms relaxed, at 0 K", "program": "dft", "known_error": "In our tests of r²SCAN on three strongly magnetic metals, the net moment's fall with pressure was within 12% of the measured one in two of them, but three times too small in YFe₂, and in 29 crystals whose d ln m/d ln V was 1 or more, another meta-GGA found no magnetic order in half, and typically differed by a factor of two in the rest."}, "notes": ["r²SCAN can give V, Cr or Mn moments that are too large, or that the real metal lacks, and may then make it far too soft. In one test, on ten metals in which a third or more of the atoms were of those elements and had at least 1 μB, three bulk moduli were 24 to 43% below the measured ones, and the rest within 18%.", "The values leave out spin–orbit coupling.", "The remaining notes are on the crystal's structure and ground state.", "r²SCAN can give a metal moments that are too large, or that the real one lacks, and can choose the wrong order.", "r²SCAN's large moments on Mn made several metals' volumes over 5% too large in our tests."], "caution": "The crystal's structure or ground state is in some doubt; see the notes after the results.", "structure": {"cell": {"a": 4.058, "c": 14.263}, "sites": [["Mn", "2a", 0, 0, 0], ["Mn", "4e", 0, 0, 0.2494], ["Pt", "8g", 0, 0.5, 0.121], ["Al", "2b", 0, 0, 0.5]], "relaxed_in": "r²SCAN", "starting_structure": "a calculated one from the Alexandria database"}, "values": {"log_moment_slope_with_log_volume": 0.4, "hydrostatic_bulk_modulus_GPa": 184}, "ground_state": {"method": "r²SCAN", "program": "dft", "energy_above_hull_meV_per_atom": 16, "magnetic_order": "antiferromagnetic"}, "notes_on_the_results": {"notes": ["With 2% less and more volume (steps of 0.02 in ln V), and the shape and atoms relaxed, in the same magnetic order, the pressure changes by +3.86 and −3.50 GPa, which is a bulk modulus of 184 GPa. Each 1% of volume changes a by 0.34% and c by 0.33%.", "The integral of the spin density's size, which is 1.66 μB per atom, changes by −0.81% when squeezed and by +0.78% when stretched, so d ln m/d ln V is 0.40.", "The remaining notes are on the crystal's structure and ground state.", "In its magnetic order, a distortion strains the crystal by up to 0.4%, which is averaged out in the structure that is given."]}, "run_times": {"this_property": ["r²SCAN relaxation in a fixed cell, 8 runs (16 atoms, 420 k-points, spin-polarised): from 26 s to 59 s (both of those: 1 step) on 16 vCPUs, summing to 5.6 min."]}}